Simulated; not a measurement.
{"formula": "Rb2InAlSe4", "space_group": "Fddd", "property": "relaxed structure and formation energy", "method": {"name": "r²SCAN+rVV10", "program": "dft"}, "notes": ["A learned potential took the relaxation's first steps, and DFT finished it. No distortion of lower symmetry was looked for, except any that an order of spins or orbitals brings, so the crystal may be unstable against one.", "The hull is built from a list of measured and predicted phases of these elements, in the same method. Most of those were relaxed by a learned potential and then loosely by DFT, which in a few left the potential's cell as it was.", "The formation energy is relative to bcc Rb, fcc In, fcc Al and trigonal Se.", "Our list of phases has no other structure of this formula, so none was compared.", "The gap in r²SCAN+rVV10 is typically 20 to 30% too narrow, by our tests."], "values": {"formation_energy_eV_per_atom": -1.164, "energy_above_hull_meV_per_atom": 72, "cohesive_energy_eV_per_atom": 3.52, "band_gap_eV": 2.53, "gap_is_direct": false, "least_direct_gap_eV": 2.55, "density_g_per_cm3": 3.98, "volume_Å3_per_atom": 32.82, "magnetic_order": "none", "dimensions_of_bonding": 3, "is_polar": false, "nearest_neighbours_Å": {"Al–Se": 2.42, "In–Se": 2.57, "Rb–Se": 3.66}, "neighbours": {"Rb": "8 Se at 3.66 to 3.87 Å", "In": "4 Se at 2.57 Å [InSe₄ tetrahedron, angles 98 to 116°]", "Al": "4 Se at 2.42 Å [AlSe₄ tetrahedron]", "Se": "1 Al at 2.42 Å, 1 In at 2.57 Å (Al–Se–In 77°) and 4 Rb at 3.66 to 3.87 Å"}, "shortest_distances_of_other_pairs_Å": {"In–Al": 3.12}, "lowest_mixture_of_other_formulas": [{"formula": "RbAlSe2", "space_group": "C2/c", "share_of_atoms": 0.5, "formation_energy_eV_per_atom": -1.357, "structure_is_from": "Alexandria"}, {"formula": "RbInSe2", "space_group": "C2/c", "share_of_atoms": 0.5, "formation_energy_eV_per_atom": -1.116, "structure_is_from": "the Materials Project"}], "energy_above_that_mixture_meV_per_atom": 72}, "structure": {"origin_choice": 2, "cell": {"a": 6.239, "b": 13.889, "c": 24.242}, "sites": [["Rb", "16g", 0.125, 0.125, 0.3055], ["In", "8a", 0.125, 0.125, 0.125], ["Al", "8b", 0.125, 0.125, 0.625], ["Se", "32h", 0.1053, 0.275, 0.819]], "relaxed_in": "r²SCAN+rVV10", "before_relaxation": {"source": "a calculated one from the Alexandria database", "space_group": "Fddd", "origin_choice": 2, "cell": {"a": 6.349, "b": 14.558, "c": 24.632}, "sites": [["Rb", "16g", 0.125, 0.125, 0.3067], ["In", "8a", 0.125, 0.125, 0.125], ["Al", "8b", 0.125, 0.125, 0.625], ["Se", "32h", 0.1044, 0.2779, 0.8201]]}}, "notes_on_the_results": {"notes": ["Through its 4 Se, In shares edges with 2 Al. Through its 4 Se, Al shares edges with 2 In. That count leaves out Rb.", "No moments survive from a start with parallel spins.", "The band gap is indirect, from a point near k = (0.59, 0, 0) to Γ. The least direct gap lies at Γ. Here k is in the reciprocal axes of the conventional cell."], "on_the_method": {"known_error": "On compounds with a large volume per atom in our tests, it missed measured formation enthalpies by 0.06 eV per atom and volumes by 1.7% on average. Its competing phases and elements may have used any of our builds. Put on one zero, their energies agreed within 0.13 meV per atom in nine of ten, but about one magnetic run in fifty ended in another state."}}, "run_times": {"relaxation_and_ground_state": ["The learned potential PET-MAD, first guess at the structure, which DFT may not use (16 atoms): 12 s on 4 vCPUs (AMD EPYC).", "r²SCAN+rVV10 single point (16 atoms, 20 k-points, spin-polarised): 35 s on 4 vCPUs (Intel Xeon).", "r²SCAN+rVV10 single point (16 atoms, 80 k-points): 11 s on 16 vCPUs (Intel Xeon).", "r²SCAN+rVV10 relaxation (16 atoms, 20 k-points, 6 steps): 21 s on 16 vCPUs (Intel Xeon).", "r²SCAN+rVV10 single point with band energies (16 atoms, 20 k-points, bands at 45 k-points): 16 s on 16 vCPUs (Intel Xeon).", "r²SCAN+rVV10 single point with band energies (16 atoms, 20 k-points, bands at 11 k-points): 25 s on 4 vCPUs (Intel Xeon).", "Together these used 18 vCPU-minutes."]}}